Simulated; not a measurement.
{"formula": "KTaI3Cl3", "space_group": "R3m", "property": "electric field gradients and quadrupole couplings", "method": {"name": "r²SCAN+rVV10", "program": "dft", "known_error": "In our tests on 74 crystals, 83 quadrupole couplings of various elements lay typically 10% from the measured ones, and within 25% four times in five, though small ones can be far off."}, "notes": ["The gradients are for atoms at rest. Vzz is the tensor's principal value of largest size. A coupling is the size of eQVzz/h, for the isotope's tabulated quadrupole moment Q (Stone, IAEA, INDC(NDS)-0833, 2021).", "Spin–orbit coupling is left out, which can move the gradients at and beside Ta and I. In our tests it moved some heavy elements' by next to nothing, and Bi's in Bi₂Se₃ by over half.", "The remaining notes are on the crystal's structure and ground state.", "The gap of a halide in r²SCAN+rVV10 is typically 25 to 35% too narrow, by our tests.", "With spin–orbit coupling a gap in r²SCAN+rVV10 is usually too narrow, so it needn't be nearer the real one than the gap without."], "caution": "The crystal's structure or ground state is in some doubt; see the notes after the results.", "structure": {"cell": {"a": 7.801, "c": 17.716}, "sites": [["K", "3a", 0, 0, 0], ["Ta", "3a", 0, 0, 0.2357], ["I", "9b", 0.1652, 0.8348, 0.3261], ["Cl", "9b", 0.1902, 0.8098, 0.8264]], "relaxed_in": "r²SCAN+rVV10", "starting_structure": "a calculated one, made by putting other elements into a structure from the Materials Project or the Crystallography Open Database and relaxing it with the learned potential PET-OMat"}, "values": {"sites": {"K": {"Vzz_1e21_V_per_m2": 0.27, "asymmetry": 0.0, "isotope": "39K", "quadrupole_coupling_size_MHz": 0.397, "highest_NQR_line_MHz": 0.198}, "Ta": {"Vzz_1e21_V_per_m2": 0.008, "asymmetry": 0.0, "isotope": "181Ta", "quadrupole_coupling_size_MHz": 0.579, "highest_NQR_line_MHz": 0.124}, "I": {"Vzz_1e21_V_per_m2": 30.2, "asymmetry": 0.35, "isotope": "127I", "quadrupole_coupling_size_MHz": 502, "highest_NQR_line_MHz": 147}, "Cl": {"Vzz_1e21_V_per_m2": 8.34, "asymmetry": 0.36, "Vzz_axis": "towards a neighbouring Ta", "isotope": "35Cl", "quadrupole_coupling_size_MHz": 16.5, "highest_NQR_line_MHz": 8.41}}}, "ground_state": {"method": "r²SCAN+rVV10", "program": "dft", "energy_above_hull_meV_per_atom": 68, "magnetic_order": "none"}, "notes_on_the_results": {"notes": ["By Löwdin's projections, Cl's p orbital along the axis of Vzz holds 1.70 electrons, and the two across it 1.84 each on average. These counts move charge from anions to cations, so they compare only between sites with like neighbours, and to about 0.03 electron. In our tests an imbalance of under 0.2 electron followed the gradient poorly.", "The remaining notes are on the crystal's structure and ground state.", "The crystal's relaxation moved far from the starting structure."]}, "run_times": {"this_property": ["r²SCAN+rVV10 single point with electric field gradients (8 atoms, 5×5×5 k-mesh): 26 s on 4 vCPUs (Intel Xeon).", "r²SCAN+rVV10 single point (8 atoms, 5×5×5 k-mesh): 31 s on 4 vCPUs (Intel Xeon).", "Together these used 3.8 vCPU-minutes."]}}